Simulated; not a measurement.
{"formula": "BiInS3", "space_group": "Pnma", "property": "point defect", "of": {"defect": "Mg on In's site"}, "method": {"name": "HSE06 supercell at one k-point, with the atoms held where r²SCAN+rVV10 left them after a search in PBEsol, and corrected for its size", "program": "VASP 6.6.1, with our DFT code for the band gap and the permittivities, and pydefect 0.10.1 for the correction", "known_error": "Only two deep acceptors' levels were checked, which were 0.06 and 0.13 eV deeper than measured."}, "notes": ["Charges from +3 to −1 were calculated, in a supercell of 60 atoms whose images lie 10.1 Å apart. There, at one mean-value k-point, away from Γ, VASP relaxed twelve defect structures with PBEsol, and then, with r²SCAN+rVV10, the best at each charge that the defect held. A relaxation stops, often at its first step in the second functional, once it is predicted to gain under 4 meV more in the first or 8 meV in the second, and that gain is counted. One that runs out of steps may have up to 50 meV left. The size correction (after Kumagai and Oba) uses a static permittivity of 18 to 35 by axis.", "This Mg has no valence electron left to give once the defect's charge is −1, so at +1 the further holes are on the host's atoms, some of which may have formed a new bond. Only the nearest neighbours are listed, so longer bonds may be left out.", "The remaining notes are on the crystal's structure and ground state.", "Without spin–orbit coupling, the gap in r²SCAN+rVV10 of a compound of Pb, Bi or Po can be far wider than the real one, as it is in PbTe and Bi₂Te₃.", "With spin–orbit coupling a gap in r²SCAN+rVV10 is usually too narrow, so it needn't be nearer the real one than the gap without."], "caution": "The crystal's structure or ground state is in some doubt; see the notes after the results.", "values": {"host_band_gap_eV": 2.17, "stable_charges": [1, -1], "transition_levels": [{"charges": "+1/-1", "above_valence_band_eV": 0.64, "below_conduction_band_eV": 1.53}]}, "structure": {"cell": {"a": 9.333, "b": 3.903, "c": 13.11}, "sites": [["Bi", "4c", 0.0166, 0.25, 0.155], ["In", "4c", 0.1571, 0.25, 0.5428], ["S", "4c", 0.1605, 0.25, 0.9776], ["S", "4c", 0.3053, 0.25, 0.7095], ["S", "4c", 0.4965, 0.25, 0.1153]], "relaxed_in": "r²SCAN+rVV10", "starting_structure": "a calculated one from the Alexandria database"}, "ground_state": {"method": "r²SCAN+rVV10", "program": "our DFT code", "energy_above_hull_meV_per_atom": 0, "magnetic_order": "none"}, "notes_on_the_results": {"notes": ["VASP then ran HSE06 on four of the defect's structures and on the perfect cell, with the atoms held. Those are the states that were stable in r²SCAN or might become so, and the hybrid hasn't tested any other charge. The valence-band top is the perfect cell's highest level, moved by r²SCAN's step from its k-point to the true top, and the gap of 2.2 eV is HSE06's by our DFT code. These values leave out spin–orbit coupling, which narrows the ground state's gap by 0.32 eV.", "As the Fermi level rises through the gap, the defect's charge goes from +1 to −1. (+1/−1) lies 0.64 eV above the valence-band top and 1.53 eV below the conduction-band bottom. It takes more than one electron at once (negative U), and there the charge 0 lies 0.37 eV higher.", "Counting from the valence-band top, the study from r²SCAN+rVV10's energies, in the same gap, has (+1/−1) at 0.51 eV.", "At a charge of −1, it has 6 S at 2.51 to 2.72 Å, where In had 6 S at 2.56 to 2.73 Å. At a charge of +1, it has 6 S at 2.42 to 2.76 Å, where In had 6 S at 2.56 to 2.73 Å, and lies 0.5 Å off the site, and 2 S atoms have moved 0.7 to 0.8 Å towards the defect's site.", "The remaining notes are on the crystal's structure and ground state.", "Learned potentials relaxed some other structures of this formula and put them higher, and DFT didn't calculate them, so one may still be lower."]}, "run_times": {"this_property": ["Our DFT code, r²SCAN single point, 2 runs (20 atoms): 10 s (20 k-points) and 20 s (84 k-points) on 4 vCPUs (AMD EPYC).", "Our DFT code, r²SCAN single point with band energies, 2 runs (20 atoms, 20 k-points): 10 s (bands at 32 k-points) and 13 s (bands at 67 k-points) on 16 vCPUs (AMD EPYC).", "Our DFT code, r²SCAN single point with band energies, 3 runs (20 atoms): from 15 s (20 k-points, bands at 10 k-points) to 16 s (20 k-points, bands at 17 k-points) on 4 vCPUs (AMD EPYC), summing to 46 s.", "Our DFT code, HSE06 single point with band energies (20 atoms, 24 k-points, bands at 3 k-points): 90 s on 32 vCPUs (AMD EPYC).", "Our DFT code, r²SCAN DFPT Γ-point phonons, permittivity and Born charges with their ground state (20 atoms, 36 k-points, further k-points of its own for the field's response): 70 s on 16 vCPUs (AMD EPYC).", "pydefect, finite-size charge corrections, 22 runs: 2 to 3 s each on 4 vCPUs (AMD EPYC), summing to 53 s.", "Its runs, timed or not, include those on the perfect crystal, and the semilocal search for the defect's structures."]}}